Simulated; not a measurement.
{"fragment": "SiI", "formula": "SiI", "face": "NiSi₂(111)", "about": "Part of a network of reactions for the thermal atomic layer deposition of NiSi2 on itself. The slab was cut from the crystal at rev-vdW-DF2's lattice (a = 5.437 Å), and is 10.9 Å thick, with its lowest 50% of atoms held and Si outermost. In rev-vdW-DF2 it had the lowest surface energy of 18 endings of 9 low-index faces that aren't polar, each in its smallest cell, at chemical potentials midway between those of the film's equilibria with its two neighbouring solids. In rev-vdW-DF2's tests of this slab with Cl, CO and an adatom, a finer k-mesh than the energies' moved an energy of adsorption by up to 0.02 eV (2.5%), a wider cell (where the site was the same) by 0.009 eV (1.1%), and more held layers by 0.01 eV (1.2%), where the percentages are of those energies' mean size.", "method": "Plane-wave PAW DFT. rev-vdW-DF2 made the structures and vibrations, from starts that learned potentials proposed, and r²SCAN+rVV10, optB88-vdW and RPBE are single points on those structures. optB88-vdW is close kin to rev-vdW-DF2, so their agreement shows little, and RPBE has no dispersion, so it binds large fragments too weakly. A star marks what is adsorbed. Each fragment is alone in its cell on a clean face, where a film that grows is crowded and rough. Energies are electronic, with no zero-point energy unless they say so. The slab is Ni36Si72, with its lowest 54 atoms held, in a cell of 1.15 nm² by 27.5 Å, with a dipole correction. Its k-mesh is 2×2 shifted for structures and 3×3 shifted for energies, which are extrapolated from a Gaussian smearing of 0.2 eV. Each energy had a search for lower electronic states. rev-vdW-DF2's also tested for a magnet, and the other methods have spin only where it found one. Free molecules and solids were relaxed in rev-vdW-DF2 too, in cells and meshes of their own, and each method has one cutoff for them and the slab. Atoms count as bonded within 1.22 times the sum of their covalent radii plus 0.1 Å, and hollows of different stacking aren't told apart. Wavenumbers are with the slab held still, so by the reduced mass the stretch of a bond to one of its atoms is too low, by up to about half where that atom is much the lighter.", "search": "The learned potential PET-MAD relaxed 40 starts, which were made by docking it at random sites. It then tried 16 changes to the lowest. Another learned potential relaxed 48 more starts. DFT relaxed 2 of the proposed structures.", "known_errors": ["Against 9 binding energies of H, O and small molecules on Ru, Rh and Ir, derived from measurements, the mean absolute error was 0.33 eV (29% of the mean size) in rev-vdW-DF2, 0.49 (43%) in r²SCAN+rVV10, 0.33 (29%) in optB88-vdW and 0.29 (25%) in RPBE. In rev-vdW-DF2, all of them were too strong. RPBE's error is mostly that of NH₃ and two alkanes, which it binds too weakly or not at all. In rev-vdW-DF2, 7 differences between them of over 0.2 eV (0.61 on average) were 25% off, and 100% had the right sign. So rev-vdW-DF2 missed our pass mark (0.2 eV and 25%, with differences under 50% off and 85% right in sign). Trends between faces are barely tested. No measured case had a halogen, a precursor or a large ligand, or was on Mo or a compound.", "A random 75 early fragments were searched again, about three times as hard and from another seed. In rev-vdW-DF2 that found a state over 0.1 eV lower (3% of a mean formation energy) in 6 of them, by at most 0.8 eV. The larger ones among them had had about 50 to 65 starts on PET-MAD, where later ones have 112."], "first_starts_that_became_something_else_on_PET-MAD": {"I* + Si*": 7}, "formation_energy_eV": {"reaction": "SiH4(g) + HI(g) → SiI* + 2.5 H2(g)", "rev-vdW-DF2": -1.11, "r²SCAN+rVV10": -1.04, "optB88-vdW": -1.08, "RPBE": -0.55, "range": "0.56 eV, 59% of their mean size (0.07 eV without RPBE)", "signs": "agree"}, "in_rev-vdW-DF2": {"bonded": "Si to 1 Ni and 2 Si; I to 1 Si", "bonds_to_the_slab_Å": {"Si1–Si(s)": [2.44, 2.44], "Si1–Ni(s)": [2.5], "I2–Si(s)": [2.79]}, "own_bonds_Å": {"Si1–I2": 2.71}, "bader_charge_e": -0.05, "bader_charges_e": {"Si1": 0.28, "I2": -0.33}, "work_function_eV": {"clean": 4.74, "with_it": 4.67}, "d_band_centre_of_the_bonded_atoms_when_clean_eV": -2.67, "largest_move_of_a_slab_atom_Å": 0.09, "wavenumbers_cm-1": "27 37 69 177 246 272", "poses_and_their_eV_above_it_on_the_structures_mesh": [["Si to 1 Ni and 2 Si; I to 1 Si", 0.0], ["Si to 1 Ni and 3 Si", 0.21]], "structure_Å": "Si1 0.00 0.00 1.57; I2 2.11 -1.24 2.73; Ni(s) 0.69 -0.40 -0.80; Si(s) 0.67 1.82 0.09; Si(s) -1.24 -1.49 0.09; Si(s) 2.59 -1.50 -0.01"}, "run_times": ["a search for a fragment's poses with the learned potential PET-MAD (110 atoms): 161 s on 16 vCPUs (AMD EPYC).", "relaxations with a learned potential, and not DFT (110 atoms): 6 s on one shared H100.", "rev-vdW-DF2 relaxation of a slab, 3 runs (108 to 110 atoms): 33 to 113 s each on 16 vCPUs (AMD EPYC, Intel Xeon).", "rev-vdW-DF2 single point on a slab, with a search for lower electronic states, 3 runs (108 to 110 atoms): 26 to 311 s each on 16 vCPUs (AMD EPYC).", "r²SCAN+rVV10 single point on a slab, with a search for lower electronic states, 2 runs (108 to 110 atoms): 128 to 188 s each on 16 vCPUs (AMD EPYC).", "optB88-vdW single point on a slab, with a search for lower electronic states, 2 runs (108 to 110 atoms): 47 to 63 s each on 16 vCPUs (AMD EPYC).", "RPBE single point on a slab, with a search for lower electronic states, 2 runs (108 to 110 atoms): 43 to 45 s each on 16 vCPUs (AMD EPYC).", "rev-vdW-DF2 force constants of an adsorbate by finite differences in the DFT code (110 atoms): 304 s on 16 vCPUs (AMD EPYC)."]}